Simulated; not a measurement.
{"formula": "Y6ScTe8", "space_group": "Fm-3m", "property": "relaxed structure and formation energy", "method": {"name": "r²SCAN+rVV10", "program": "dft", "known_error": "On compounds with a large volume per atom in our tests, it missed measured formation enthalpies by 0.06 eV per atom and volumes by 1.7% on average. Its competing phases and elements may have used any of our builds. Put on one zero, their energies agreed within 0.13 meV per atom in nine of ten, but about one magnetic run in fifty ended in another state."}, "notes": ["A learned potential took the relaxation's first steps, and DFT finished it. No distortion of lower symmetry was looked for, except any that an order of spins or orbitals brings, so the crystal may be unstable against one.", "The values with spin–orbit coupling rest on a further run, with no atom moved. All the others leave it out.", "The hull is built from a list of measured and predicted phases of these elements, in the same method. Most of those were relaxed by a learned potential and then loosely by DFT, which in a few left the potential's cell as it was.", "In our tests the cohesive energies of 22 transition metals missed by 0.4 eV per atom on average, and a compound carries its elements' errors in proportion.", "The states at the Fermi level are averaged over about 0.1 eV.", "A label such as Te1 counts that element's sites, in the structure's order.", "The formation energy is relative to hcp Y (ferromagnetic in r²SCAN+rVV10, unlike the real metal; the moments lower that metal by about 40 meV per Y atom), hcp Sc (ferromagnetic in r²SCAN+rVV10, unlike the real metal; the moments lower that metal by about 40 meV per Sc atom) and trigonal Te.", "Our list of phases has no other structure of this formula, so none was compared."], "caution": "Some of these results are doubtful; see the notes after them.", "values": {"formation_energy_eV_per_atom": -1.588, "energy_above_hull_meV_per_atom": 24, "cohesive_energy_eV_per_atom": 4.94, "band_gap_eV": 0.0, "states_at_fermi_level_per_eV_per_atom": 0.46, "unenhanced_sommerfeld_coefficient_mJ_per_K2_per_mol_of_atoms": 1.09, "density_g_per_cm3": 5.85, "volume_Å3_per_atom": 30.27, "magnetic_order": "none", "kind_of_order_is_decided_in_this_method": false, "list_of_orders": [{"order": "parallel spins", "energy_meV_per_magnetic_atom": -4.6}, {"order": "no moments", "energy_meV_per_magnetic_atom": 0}], "formation_energy_with_spin_orbit_eV_per_atom": -1.578, "band_gap_with_spin_orbit_eV": 0.0, "states_at_fermi_level_with_spin_orbit_per_eV_per_atom": 0.46, "dimensions_of_bonding": 3, "is_polar": false, "nearest_neighbours_Å": {"Sc–Te": 3.02, "Y–Te": 3.05}, "neighbours": {"Y": "6 Te at 3.05 Å [YTe₆ octahedron]", "Sc": "6 Te at 3.02 Å [ScTe₆ octahedron]", "Te1": "6 Y at 3.05 Å", "Te2": "1 Sc at 3.02 Å and 4 Y at 3.05 Å"}, "lowest_mixture_of_other_formulas": [{"formula": "Y5Te6", "space_group": "C2/m", "share_of_atoms": 0.733, "formation_energy_eV_per_atom": -1.663, "structure_is_from": "Alexandria"}, {"formula": "ScTe", "space_group": "P6_3/mmc", "share_of_atoms": 0.133, "formation_energy_eV_per_atom": -1.363, "structure_is_from": "the Materials Project"}, {"formula": "YTe", "space_group": "P6_3/mmc", "share_of_atoms": 0.133, "formation_energy_eV_per_atom": -1.578, "structure_is_by_analogy": true}], "energy_above_that_mixture_meV_per_atom": 24}, "structure": {"cell": {"a": 12.2}, "sites": [["Y", "24d", 0, 0.25, 0.25], ["Sc", "4a", 0, 0, 0], ["Te", "8c", 0.25, 0.25, 0.25], ["Te", "24e", 0.2476, 0, 0]], "relaxed_in": "r²SCAN+rVV10", "before_relaxation": {"source": "a calculated one from the Alexandria database", "space_group": "Fm-3m", "cell": {"a": 12.27}, "sites": [["Y", "24d", 0, 0.25, 0.25], ["Sc", "4a", 0, 0, 0], ["Te", "8c", 0.25, 0.25, 0.25], ["Te", "24e", 0.2476, 0, 0]]}}, "notes_on_the_results": {"notes": ["Through its 6 Te, Y shares edges with 8 Y and 2 Sc, and corners with 6 Y (Y–Te–Y 179 to 180°). Through its 6 Te, Sc shares edges with 12 Y.", "The YTe in the mixture lies 35 meV per atom below a measured form, which is in space group Fm-3m (COD 9008769).", "The relaxed crystal is itself among the listed phases, one from Alexandria.", "The magnetic order is undecided, since the lowest states are too close to rank with confidence. One of them has a net moment of 0.3 μB per formula unit, and the values are for another.", "This is the lowest state found from five collinear starts. The list's distances and energies, per Sc, are from rougher runs with fewer k-points, on the structure relaxed from parallel spins. The differences below zero are too small for those runs to tell, and the lowest had no final run."]}, "run_times": {"relaxation_and_ground_state": ["The learned potential PET-MAD, first guess at the structure, which DFT may not use (15 atoms): 13 s on 4 vCPUs (AMD EPYC).", "r²SCAN+rVV10 single point, 6 runs (15 atoms): from 10 s (4×4×4 k-mesh, light settings) to 23 s (4×4×4 k-mesh, spin-polarised, light settings) on 4 vCPUs (AMD EPYC), summing to 1.8 min.", "r²SCAN+rVV10 single point, 2 runs (30 atoms, 32 k-points, spin-polarised, light settings): 22 to 30 s each on 16 vCPUs (AMD EPYC).", "r²SCAN+rVV10 relaxation, 2 runs (15 atoms, 5×5×5 k-mesh, spin-polarised, 5 steps): 15 to 17 s each on 16 vCPUs (AMD EPYC).", "r²SCAN+rVV10 single point with band energies (15 atoms, 5×5×5 k-mesh, bands at 29 k-points): 9 s on 16 vCPUs (AMD EPYC).", "r²SCAN+rVV10 single point with density of states (15 atoms, 4×4×4 k-mesh, 8×8×8 k-mesh for the density of states): 10 s on 16 vCPUs (AMD EPYC).", "r²SCAN+rVV10+SOC single point with density of states (15 atoms, 4×4×4 k-mesh, 8×8×8 k-mesh for the density of states): 25 s on 16 vCPUs (AMD EPYC).", "Together these used 42 vCPU-minutes."]}}